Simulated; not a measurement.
{"formula": "Bi2MgO6", "space_group": "P4_2/mnm", "property": "point defect", "of": {"defect": "Bi on Mg's site"}, "method": {"name": "HSE06 supercell at one k-point, with the atoms held where r²SCAN left them after a search in PBEsol, and corrected for its size", "program": "VASP 6.6.1, with our DFT code for the band gap and the permittivities, and pydefect 0.10.1 for the correction", "known_error": "This sort of defect wasn't checked systematically, but donors' levels deeper than 0.1 eV were 0.3 eV from measured ones on average, and anion vacancies' 0.5 eV."}, "notes": ["Only the nearest neighbours are listed, so longer bonds may be left out.", "The remaining notes are on the crystal's structure and ground state.", "The ground state's two gaps alone don't show whether spin–orbit coupling has inverted the bands."], "caution": "Some of these results are doubtful; see the notes after them.", "structure": {"cell": {"a": 4.843, "c": 9.762}, "sites": [["Bi", "4e", 0, 0, 0.333], ["Mg", "2a", 0, 0, 0], ["O", "4f", 0.3035, 0.3035, 0], ["O", "8j", 0.3075, 0.3075, 0.3344]], "relaxed_in": "r²SCAN", "starting_structure": "a calculated one from the Materials Project"}, "values": {"host_band_gap_eV": 1.04, "stable_charges": null, "transition_levels": [{"charges": "+2/+1", "above_valence_band_eV": null, "below_conduction_band_eV": null}, {"charges": "+1/0", "above_valence_band_eV": null, "below_conduction_band_eV": null}]}, "ground_state": {"method": "r²SCAN", "program": "our DFT code", "energy_above_hull_meV_per_atom": 14, "magnetic_order": "none"}, "notes_on_the_results": {"notes": ["Charges from +3 to +1 were calculated, in a supercell of 72 atoms whose images lie 9.7 Å apart. There, at one mean-value k-point, away from Γ, VASP relaxed seven defect structures with PBEsol, and then, with r²SCAN, the best at each charge that the defect held. A relaxation stops, often at its first step in the second functional, once it is predicted to gain under 4 meV more in the first or 8 meV in the second, and that gain is counted. One that runs out of steps may have up to 50 meV left. The size correction (after Kumagai and Oba) uses a static permittivity of 12.0 to 16.0 by axis, from our DFT code's perturbation theory with r²SCAN. That functional gives this crystal a direct gap of only 0.10 eV, so the permittivity is a rough one, from a coarse k-mesh that avoids the points of high symmetry.", "VASP then ran HSE06 on two of the defect's structures and on the perfect cell, with the atoms held. Those are the states that were stable in r²SCAN or might become so, and the hybrid hasn't tested any other charge. The valence-band top is the perfect cell's highest level, moved by r²SCAN's step from its k-point to the true top, and the gap of 1.0 eV is HSE06's by our DFT code. These values leave out spin–orbit coupling, which widens the ground state's gap by 0.04 eV.", "As the Fermi level rises through the gap, the defect's charge seems to go from +2 to +1, then 0. (+2/+1) isn't settled: at a charge of +1, a further electron may well be held like the one before it, but this method can't show by how much. (+1/0) isn't settled: at a charge of +1, a further electron may well be held like the one before it, but this method can't show by how much. It isn't known whether the defect can turn negative.", "Counting from the valence-band top, the study from r²SCAN's energies, in the same gap, has (+2/+1) not settled; (+1/0) not settled. Not all of that study's levels are settled.", "At a charge of +2, with one unpaired electron, it has 6 O at 2.12 Å, where Mg had 6 O at 2.08 Å.", "At a charge of +2 a carrier has a wide orbital, which in so small a cell gains up to 0.14 eV too much by exchange with itself, so it may be bound that much less.", "These further numbers aren't settled. By HSE06's own states, at +2 and +1, (+2/+1) lies 0.09 eV inside the conduction band. The energy of so spread an electron depends on the cell. At its one k-point, the perfect crystal's lowest empty level lies 0.84 eV above the conduction-band bottom, and the electron gains up to 0.14 eV by exchange with itself.", "In r²SCAN the crystal's bands meet or nearly do, so its step to the valence-band top is rough.", "The remaining notes are on the crystal's structure and ground state.", "In r²SCAN, a gap as narrow as this crystal's is often half the real one, or less."]}, "run_times": {"this_property": ["Our DFT code, HSE06 single point (18 atoms, 64 k-points): 32 s on 16 vCPUs (AMD EPYC).", "Our DFT code, r²SCAN single point with band energies (18 atoms, 72 k-points, bands at 4 k-points): 19 s on 4 vCPUs (Intel Xeon).", "Our DFT code, r²SCAN DFPT permittivity and Born charges with their ground state (18 atoms, 75 k-points): 2.5 min on 16 vCPUs (AMD EPYC).", "Our DFT code, r²SCAN DFPT Γ-point phonons with their ground state (18 atoms, 75 k-points): 15 min on 16 vCPUs (AMD EPYC).", "pydefect, finite-size charge corrections, 11 runs: 2 to 3 s each on 4 vCPUs, summing to 30 s.", "Its runs, timed or not, include those on the perfect crystal, and the semilocal search for the defect's structures."]}}